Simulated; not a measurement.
{"formula": "Ca2P2O7", "space_group": "C2/m", "property": "electric field gradients and quadrupole couplings", "method": {"name": "r²SCAN", "program": "dft", "known_error": "In our tests on 74 crystals, 83 quadrupole couplings of various elements lay typically 10% from the measured ones, and within 25% four times in five, though small ones can be far off."}, "notes": ["The gradients are for atoms at rest. Vzz is the tensor's principal value of largest size. A coupling is the size of eQVzz/h, for the isotope's tabulated quadrupole moment Q (Stone, IAEA, INDC(NDS)-0833, 2021). A site's number counts its element's sites in the structure's order.", "The remaining notes are on the crystal's structure and ground state.", "The gap in r²SCAN is typically 20 to 30% too narrow, by our tests."], "caution": "The crystal's structure or ground state is in some doubt; see the notes after the results.", "values": {"sites": {"Ca": {"Vzz_1e21_V_per_m2": 2.78, "asymmetry": 0.25, "isotope": "43Ca", "quadrupole_coupling_size_MHz": 2.74, "highest_NQR_line_MHz": 0.584}, "P": {"Vzz_1e21_V_per_m2": 6.83, "asymmetry": 0.08}, "O1": {"Vzz_1e21_V_per_m2": 15.8, "asymmetry": 0.06, "Vzz_axis": "towards a neighbouring P", "isotope": "17O", "quadrupole_coupling_size_MHz": 9.76, "highest_NQR_line_MHz": 2.93}, "O2": {"Vzz_1e21_V_per_m2": 9.02, "asymmetry": 0.19, "Vzz_axis": "towards a neighbouring P", "isotope": "17O", "quadrupole_coupling_size_MHz": 5.59, "highest_NQR_line_MHz": 1.66}, "O3": {"Vzz_1e21_V_per_m2": 8.94, "asymmetry": 0.24, "Vzz_axis": "towards a neighbouring P", "isotope": "17O", "quadrupole_coupling_size_MHz": 5.54, "highest_NQR_line_MHz": 1.64}}}, "structure": {"cell": {"a": 6.875, "b": 9.127, "c": 4.659, "beta": 100.85}, "sites": [["Ca", "4g", 0, 0.3083, 0], ["P", "4i", 0.214, 0, 0.413], ["O", "2c", 0, 0, 0.5], ["O", "4i", 0.3599, 0, 0.7012], ["O", "8j", 0.2263, 0.1388, 0.2355]], "relaxed_in": "r²SCAN", "starting_structure": "a calculated one from the Open Quantum Materials Database"}, "ground_state": {"method": "r²SCAN", "program": "dft", "energy_above_hull_meV_per_atom": 21, "magnetic_order": "none"}, "notes_on_the_results": {"notes": ["By Löwdin's projections, O1's p orbital along the axis of Vzz holds 1.48 electrons, and the two across it 1.85 each on average; O2's p orbital along the axis of Vzz holds 1.56 electrons, and the two across it 1.78 each on average; O3's p orbital along the axis of Vzz holds 1.56 electrons, and the two across it 1.78 each on average. These counts move charge from anions to cations, so they compare only between sites with like neighbours, and to about 0.03 electron. In our tests such counts followed large changes of a gradient, but not always those of about 10%.", "The remaining notes are on the crystal's structure and ground state.", "The crystal's relaxation began in space group Cm with 11 atoms in the primitive cell, and ended within 0.03 Å of the higher symmetry of space group C2/m.", "The crystal lies 21 meV per atom above another structure of this formula, in space group P4_1."]}, "run_times": {"this_property": ["r²SCAN single point with electric field gradients (11 atoms, 288 k-points): 10 s on 4 vCPUs (AMD EPYC).", "r²SCAN single point (11 atoms, 288 k-points): 19 s on 4 vCPUs (AMD EPYC).", "Together these used 1.9 vCPU-minutes."]}}